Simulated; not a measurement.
{"property": "how strain changes a hop's barrier", "host": "4H-SiC", "formula": "SiC", "defect": "an interstitial Zn", "symbol": "Zn_i", "method": "Plane-wave PAW DFT, in a supercell of 160 sites with one k-point away from Γ, Gaussian smearing of 0.01 eV and no symmetry, at 0 K and without vibrations, dispersion or spin–orbit coupling. The starts are the lowest form and the highest saddle of the lowest path for long-range travel that a search with elastic bands had found in r²SCAN, without strain and with an older build. r²SCAN relaxed the atoms to 0.005 eV/Å without strain, and to 0.01 at each strain of the series. The saddle, to twice those forces, came from a minimum-mode search that tested its curvature and order once but not its ends, and was mostly followed by relaxations across that mode and our own Newton steps along it. HSE06 and PBEsol each moved the atoms again, without strain. Each method has its own lattice and elastic constants, and its cutoff's middle is 450 eV in r²SCAN, 390 eV in HSE06 and 390 eV in PBEsol. Each relaxed cell was searched for lower electronic states. A strained one starts from the unstrained structure and magnetic order, so another form may come lower under strain. Dipoles come from the stress less the perfect supercell's, averaged over the defect's own symmetry. Charged formation energies have Kumagai and Oba's correction, with r²SCAN's static permittivity and its slope in the strain. Their dipoles take the band edge's own slope, in place of the program's estimated offset. A barrier is a plain difference of energies.", "known_error": "This kind missed its check against measurements. The main methods missed five measured migration volumes, all small, by 93% of their mean size on average. Only one was in a host with a gap, germanium, where r²SCAN has the right sign but over twice the size. No saddle's anisotropy was checked. A migration volume can depend on the supercell's size, mostly in oxides and Ge. In r²SCAN a larger supercell changed 13 of 77 migration volumes by over 10% and 0.5 Å³, with a median of 19% among those. Ten of them were among the 32 in oxides, and two among the five in Ge.", "definitions": "Strain and stress are positive in tension. The conventional cell's a lies along x and its b in the plane of x and y, and tensors are listed as xx, yy, zz, yz, xz and xy. The elastic dipole is minus the formation energy's slope in the strain, with the atoms' chemical potentials fixed. The relaxation volume is that energy's slope in the pressure, where 1 Å³ is 6.24 meV/GPa. It's the crystal's change of volume at a fixed number of sites. An atom's listed neighbours are only its nearest, and may leave out bonds that are over about a tenth longer. A charged defect's values depend on where its electrons go, and have the Fermi level tied to the valence band's top unless they name the conduction band. Where a strain splits either edge, dipoles and slopes take its mean. The barrier is the saddle's energy over the lowest form's, which needn't lie beside it, and leaves out the defect's formation. The migration dipole is the saddle's less the mean over the lowest form's orientations, and a positive migration volume means that pressure raises the barrier. Under biaxial strain the crystal is a film on the named plane with a free face, and under uniaxial stress a bar along the named direction with free sides, both by linear elasticity. Slopes are for the printed orientation under each equivalent plane or direction. The series takes at each sign the one that lowers the energy most, as if the defect could turn, and does so for the form and the saddle separately, so it gives the easiest copy of this hop, which needn't be enough for long-range travel. The barrier's slopes hold only while a strain splits the lowest form's orientations by less than kT.", "notes": ["This charge needn't be the stable one at a given Fermi level.", "The series changes the barrier by more than the margin at which the search met another form. No such rival was strained, so at the larger strains this needn't be the barrier to travel.", "Without strain, one such path runs only within one plane, or any equivalent one, and the search found none as low that spreads further."], "host_crystal": {"space_group": "P6_3mc", "a_b_c_Å": {"r²SCAN": [3.078, 3.078, 10.077], "HSE06": [3.073, 3.073, 10.056], "PBEsol": [3.078, 3.078, 10.075]}, "volume_per_atom_Å3": {"r²SCAN": 10.33, "HSE06": 10.28, "PBEsol": 10.33}, "bulk_modulus_GPa": {"r²SCAN": 227, "HSE06": 233, "PBEsol": 222}, "elastic_constants_in_r²SCAN_GPa": {"C11": 524, "C12": 108, "C13": 51, "C33": 573, "C44": 172, "C66": 208}, "band_gap_eV": {"r²SCAN": 2.61, "HSE06": 3.15, "PBEsol": 2.12}, "gap_under_pressure_meV_per_GPa": {"r²SCAN": 2.2, "HSE06": 2.4, "PBEsol": 1.1}}, "lowest_form": {"charge": 2, "net_spin_μB": 0, "structure_in_r²SCAN": {"point_group_within_0.1_Å": "3m", "in_words": "One Zn lies between the sites, with 4 C at 1.95 Å and 6 Si at 2.35 Å.", "nearest_atoms_Å": ["Zn 0.00 0.00 0.00", "C 1.59 0.92 0.65", "C 0.00 -1.83 0.65", "C 0.00 0.00 -1.95", "C -1.59 0.92 0.65", "Si 1.65 0.96 -1.37", "Si 0.00 -1.91 -1.37", "Si -1.66 -0.96 1.36", "Si 1.66 -0.96 1.36", "Si -1.66 0.95 -1.37", "Si 0.00 1.91 1.36"]}, "Bader_charges_and_volumes_in_r²SCAN": "Zn +0.85 e and 7.9 Å³; the perfect host's C -2.89 e and 16.4 Å³; the perfect host's Si +2.89 e and 4.2 Å³", "elastic_dipole_eV": {"r²SCAN": [20.6, 20.6, 11.8, 0.0, 0.0, 0.0], "HSE06": [20.7, 20.7, 12.1, 0.0, 0.0, 0.0], "PBEsol": [20.3, 20.3, 11.1, 0.0, 0.0, 0.0]}, "relaxation_volume_Å3": {"r²SCAN": 12.5, "HSE06": 12.2, "PBEsol": 12.4}, "relaxation_volume_with_the_Fermi_level_at_the_conduction_band_Å3": {"r²SCAN": 13.2, "HSE06": 13.0, "PBEsol": 12.8}}, "saddle": {"charge": 2, "net_spin_μB": 0, "structure_in_r²SCAN": {"point_group_within_0.1_Å": "1", "in_words": "One Zn lies between the sites, with 1 C at 1.82 Å, 1 C at 1.98 Å, 2 Si at 2.13 to 2.28 Å and 1 Si at 2.43 Å. One Si lies between the sites, with 4 C at 1.79 to 1.97 Å, 1 Zn at 2.13 Å and 1 Si at 2.38 Å. A site of Si, which in the perfect crystal has 4 neighbours at a mean 1.89 Å, is empty, with 3 C at 1.92 to 2.04 Å and 1 C at 2.29 Å from its middle. The host's other largest moves are C by 0.40 Å.", "nearest_atoms_Å": ["Si 0.28 0.28 -1.00", "Zn -0.46 -0.47 0.85", "C 1.81 1.13 -0.61", "C 0.16 0.19 2.44", "C -1.38 1.07 -0.56", "C 0.19 0.20 -2.92", "C 0.19 -1.65 -0.60", "Si -1.43 -0.70 2.90", "Si 1.91 1.19 -2.50", "Si -1.43 -2.56 0.10"]}, "Bader_charges_and_volumes_in_r²SCAN": "Zn +0.76 e and 9.5 Å³; Si +2.90 e and 3.8 Å³", "elastic_dipole_eV": {"r²SCAN": [18.4, 15.6, 23.6, -0.2, -2.8, 2.0], "HSE06": [18.2, 15.4, 24.3, 0.2, -2.7, 1.9], "PBEsol": [18.3, 15.6, 22.2, -0.2, -2.7, 1.9]}, "relaxation_volume_Å3": {"r²SCAN": 13.6, "HSE06": 13.3, "PBEsol": 13.5}, "relaxation_volume_with_the_Fermi_level_at_the_conduction_band_Å3": {"r²SCAN": 14.3, "HSE06": 14.1, "PBEsol": 13.8}}, "hop": {"largest_moves_between_its_ends": "Zn by (-1.5, 2.7, 0.0) Å", "barrier_eV": {"r²SCAN": 1.34, "HSE06": 1.38, "PBEsol": 1.27}, "migration_dipole_eV": {"r²SCAN": [-2.2, -5.0, 11.8, -0.2, -2.8, 2.0], "HSE06": [-2.5, -5.2, 12.3, 0.2, -2.7, 1.9], "PBEsol": [-2.0, -4.7, 11.1, -0.2, -2.7, 1.9]}, "migration_volume_Å3": {"r²SCAN": 1.1, "HSE06": 1.1, "PBEsol": 1.1}, "slopes_of_the_barrier": {"meV_per_%_of_biaxial_strain": {"(0 0 1)": {"r²SCAN": 93, "HSE06": 102, "PBEsol": 91}}, "meV_per_%_of_strain_under_uniaxial_stress": {"[1 0 0]": {"r²SCAN": 20, "HSE06": 24, "PBEsol": 19}, "[1 1 0]": {"r²SCAN": 25, "HSE06": 29, "PBEsol": 24}, "[0 1 0]": {"r²SCAN": 67, "HSE06": 68, "PBEsol": 64}}}, "classical_rates_with_an_assumed_prefactor_of_1e13_per_s": {"at_400_°C": {"log10_of_hops_per_s": {"r²SCAN": 3.0, "HSE06": 2.6, "PBEsol": 3.5}, "factor_at_1_GPa_of_pressure": {"r²SCAN": 0.89, "HSE06": 0.89, "PBEsol": 0.89}, "range_of_the_methods_in_decades": 0.8}, "at_1000_°C": {"log10_of_hops_per_s": {"r²SCAN": 7.7, "HSE06": 7.5, "PBEsol": 8.0}, "factor_at_1_GPa_of_pressure": {"r²SCAN": 0.94, "HSE06": 0.94, "PBEsol": 0.94}, "range_of_the_methods_in_decades": 0.4}}}, "agreement_of_the_methods": "Each of the defect's volumes and slopes has 3 methods. Of the 9 that aren't close to zero, they agree on every sign, and their range is a median 6% of the largest size.", "series_in_r²SCAN": {"hydrostatic_pressure": {"volume_change_%": [-1.5, 0.0, 1.5], "pressure_GPa": [3.51, 0.0, -3.3], "lowest_form": {"mean_distance_from_Zn_to_its_4_nearest_C_Å": [1.939, 1.947, 1.956]}, "saddle": {"mean_distance_from_Zn_to_its_2_nearest_C_Å": [1.891, 1.902, 1.908]}, "barrier_eV": [1.362, 1.338, 1.313]}, "biaxial_strain_on_(0 0 1)": {"strain_%": [-2.0, -1.0, 0.0, 1.0, 2.0], "stress_GPa": [-13.58, -6.51, 0.0, 5.98, 11.45], "volume_change_per_unit_strain": 1.82, "lowest_form": {"mean_distance_from_Zn_to_its_4_nearest_C_Å": [1.927, 1.937, 1.947, 1.958, 1.969]}, "saddle": {"mean_distance_from_Zn_to_its_2_nearest_C_Å": [1.887, 1.899, 1.902, 1.906, 1.92]}, "barrier_eV": [1.139, 1.242, 1.338, 1.427, 1.51]}, "uniaxial_stress_along_[1 0 0]_unless_another_is_named": {"strain_%": [-1.0, 0.0, 1.0], "stress_GPa": [-5.12, 0.0, 4.86], "volume_change_per_unit_strain": 0.73, "lowest_form": {"mean_distance_from_Zn_to_its_4_nearest_C_Å": [1.943, 1.947, 1.952]}, "saddle": {"direction": ["[0 1 0]", null, "[1 0 0]"], "mean_distance_from_Zn_to_its_2_nearest_C_Å": [1.892, 1.902, 1.904]}, "barrier_eV": [1.27, 1.338, 1.356]}}, "run_times": ["r²SCAN relaxation and search for lower states of the perfect supercell, in the DFT code (160 atoms): 68 s on 8 vCPUs (AMD EPYC).", "r²SCAN relaxation and search for lower states, in the DFT code (161 atoms): 101 s on 8 vCPUs (AMD EPYC).", "r²SCAN relaxations and searches for lower states under strain of the perfect supercell, in the DFT code, 4 runs (160 atoms): 83 to 167 s each on 8 vCPUs (AMD EPYC).", "r²SCAN relaxations and searches for lower states under strain, in the DFT code (161 atoms): 475 s on 8 vCPUs (AMD EPYC).", "r²SCAN saddle search and search for lower states, in the DFT code (161 atoms): 576 s on 8 vCPUs (AMD EPYC).", "r²SCAN saddle searches and searches for lower states under strain, in the DFT code (161 atoms): 482 s on 8 vCPUs (AMD EPYC).", "HSE06 relaxation and search for lower states of the perfect supercell, in the DFT code (160 atoms): 23 s on one H100.", "HSE06 relaxation and search for lower states, in the DFT code (161 atoms): 20 s on one H200.", "HSE06 saddle search and search for lower states, in the DFT code (161 atoms): 37 s on one H200.", "PBEsol relaxation and search for lower states of the perfect supercell, in the DFT code (160 atoms): 33 s on 8 vCPUs (AMD EPYC).", "PBEsol relaxation and search for lower states, in the DFT code (161 atoms): 49 s on 8 vCPUs (AMD EPYC).", "PBEsol saddle search and search for lower states, in the DFT code (161 atoms): 59 s on 8 vCPUs (AMD EPYC)."]}